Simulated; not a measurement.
{"formula": "Ca3IrCu2", "space_group": "Pnma", "property": "plasma frequency and Fermi velocity", "method": {"name": "r²SCAN", "program": "The DFT code and BoltzTraP2 26.3.1", "known_error": "In our tests on 28 metals, its plasma frequencies missed the measured ones by 13% in the median and were mostly too high, most of all in the magnets Fe and FeSn, at 1.7 and 2.6 times the measured."}, "notes": ["BoltzTraP2 interpolated the bands from 3190 irreducible k-points. The sums over the Fermi surface are at 300 K, without spin–orbit coupling. The plasma frequency is Drude's, unscreened. All electrons are taken to have one mean free path λ, which isn't calculated. Correlations that make electrons heavier are left out."], "values": {"plasma_frequency_eV": 2.29, "rms_fermi_velocity_1e5_m_per_s": 2.79, "resistivity_times_mean_free_path_1e-16_ohm_m2": 28.6, "lowest_plasma_frequency_eV": 1.84, "highest_plasma_frequency_eV": 2.68, "resistivity_times_mean_free_path_along_best_axis_1e-16_ohm_m2": 21.0, "resistivity_times_mean_free_path_along_worst_axis_1e-16_ohm_m2": 43.6}, "structure": {"cell": {"a": 11.582, "b": 4.212, "c": 11.747}, "sites": [["Ca", "4c", 0.0559, 0.25, 0.1251], ["Ca", "4c", 0.2167, 0.25, 0.7927], ["Ca", "4c", 0.3866, 0.25, 0.0491], ["Ir", "4c", 0.1261, 0.25, 0.3659], ["Cu", "4c", 0.2985, 0.25, 0.4853], ["Cu", "4c", 0.4724, 0.25, 0.8116]], "relaxed_in": "r²SCAN", "starting_structure": "a calculated one from the Alexandria database"}, "ground_state": {"method": "r²SCAN", "program": "dft", "energy_above_hull_meV_per_atom": 52, "magnetic_order": "none"}, "notes_on_the_results": {"notes": ["The plasma frequency is 2.68 eV along b, 2.28 along a and 1.84 along c, with a root mean square of 2.29. On their own k-mesh, these sums have 0.61 states per eV and atom at the Fermi level.", "The resistivity times λ is 21.0 × 10⁻¹⁶ Ω m² along b, 29.1 along a and 43.6 along c, with a harmonic mean of 28.6."]}, "run_times": {"this_property": ["r²SCAN single point with band energies, 18 runs (24 atoms, 90 k-points): from 15 s (bands at 32 k-points) to 2.2 min (bands at 320 k-points) on 16 vCPUs, summing to 23 min.", "BoltzTraP2, band interpolation and Boltzmann transport, 5 runs (24 atoms, 10 bands): from 2 s (32 irreducible k-points) to 11 s (1,152 irreducible k-points) on 4 vCPUs (AMD EPYC), summing to 23 s.", "BoltzTraP2, band interpolation and Boltzmann transport (24 atoms, 10 bands, 3,190 irreducible k-points): 32 s on 32 vCPUs (AMD EPYC).", "Together these used 6.5 vCPU-hours."]}}